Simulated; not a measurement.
{"formula": "ZnGeP2", "space_group": "I-42d", "property": "point defect", "of": {"defect": "Li on Zn's site"}, "method": {"name": "HSE06 supercell at one k-point, with the atoms held where r²SCAN left them after a search in PBEsol, and corrected for its size", "program": "VASP 6.6.1, with our DFT code for the band gap and the permittivities, and pydefect 0.10.1 for the correction", "known_error": "Only two deep acceptors' levels were checked, which were 0.06 and 0.13 eV deeper than measured."}, "notes": ["Charges from +1 to −1 were calculated, in a supercell of 48 atoms whose images lie 10.1 Å apart. There, at one mean-value k-point, away from Γ, VASP relaxed six defect structures with PBEsol, and then, with r²SCAN, the best at each charge that the defect held. A relaxation stops, often at its first step in the second functional, once it is predicted to gain under 4 meV more in the first or 8 meV in the second, and that gain is counted. One that runs out of steps may have up to 50 meV left. The size correction (after Kumagai and Oba) uses a static permittivity of 12.1 to 12.4 by axis.", "Only the nearest neighbours are listed, so longer bonds may be left out.", "A shallow level's depth isn't the hybrid's own, since the model takes its mass and permittivity from the study in r²SCAN.", "The remaining notes are on the crystal's structure and ground state.", "The gap in r²SCAN is typically 20 to 30% too narrow, by our tests."], "caution": "Some of these results are doubtful; see the notes after them.", "values": {"host_band_gap_eV": 1.89, "stable_charges": [0, -1], "transition_levels": [{"charges": "0/-1", "above_valence_band_eV": 0.03, "below_conduction_band_eV": 1.86, "kind": "shallow acceptor"}]}, "structure": {"cell": {"a": 5.447, "c": 10.73}, "sites": [["Zn", "4a", 0, 0, 0], ["Ge", "4b", 0, 0, 0.5], ["P", "8d", 0.2542, 0.25, 0.125]], "relaxed_in": "r²SCAN", "starting_structure": "a measured one from the Crystallography Open Database"}, "ground_state": {"method": "r²SCAN", "program": "our DFT code", "energy_above_hull_meV_per_atom": 0, "magnetic_order": "none"}, "notes_on_the_results": {"notes": ["VASP then ran HSE06 on two of the defect's structures and on the perfect cell, with the atoms held. Those are the states that were stable in r²SCAN or might become so, and the hybrid hasn't tested any other charge. The valence-band top is the perfect cell's highest level, moved by r²SCAN's step from its k-point to the true top, and the gap of 1.9 eV is HSE06's by our DFT code.", "As the Fermi level rises through the gap, the defect's charge goes from 0 to −1. (0/−1) is shallow: no deeper state of its hole was found, and a hydrogen-like model with a calculated band mass of 0.31 free-electron masses binds it by roughly 0.029 eV. No positive state was found to be stable in the gap.", "Counting from the valence-band top, the study from r²SCAN's energies, in the same gap, has (0/−1) shallow, about 0.029 eV from the valence-band top by a hydrogen-like model.", "At a charge of −1, it has 4 P at 2.36 Å, where Zn had 4 P at 2.36 Å.", "In HSE06 some of the charge is in a band at a charge of 0, so that state is left out.", "These further numbers aren't settled. A state at a charge of 0 isn't counted, since some of the charge is in a band. If it is counted, then by HSE06's own states, at 0 and −1, (0/−1) lies 0.09 eV above the valence-band top. The energy of so spread a hole depends on the cell. At its one k-point, the perfect crystal's highest filled level lies 0.25 eV below the valence-band top, and the hole gains up to 0.14 eV by exchange with itself.", "The remaining notes are on the crystal's structure and ground state.", "Learned potentials relaxed some other structures of this formula and put them higher, and DFT didn't calculate them, so one may still be lower."]}, "run_times": {"this_property": ["Our DFT code, r²SCAN single point (8 atoms, 75 k-points): 3 s on 4 vCPUs (AMD EPYC).", "Our DFT code, HSE06 single point with band energies (8 atoms, 5×5×5 k-mesh, bands at 3 k-points): 34 s on 16 vCPUs (AMD EPYC).", "Our DFT code, r²SCAN single point with band energies (8 atoms, 147 k-points, bands at 4 k-points): 4 s on 4 vCPUs (AMD EPYC).", "Our DFT code, r²SCAN DFPT Γ-point phonons, permittivity and Born charges with their ground state (8 atoms, 5×5×5 k-mesh, 6×6×6 k-mesh for the field's response in a reduced basis): 2.2 min on 16 vCPUs (Intel Xeon).", "pydefect, finite-size charge corrections, 6 runs: 2 to 3 s each on 4 vCPUs (Intel Xeon), summing to 13 s.", "Its runs, timed or not, include those on the perfect crystal, and the semilocal search for the defect's structures."]}}